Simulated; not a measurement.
{"series": "Wet etching of Al(OH)F(H₂O)–NHAl(OH)₂(H₂O), with 3 further water molecules", "what_changes": "the etchant", "about": "These values are gathered from the members' own records, and the series may have further members that aren't given here. A pair of members is compared in the methods that have both. The methods disagree on it if two put it in opposite orders, each by more than any stated margin, and it's otherwise too close to tell if one is within that margin. Signs are counted likewise. A percentage is null where the mean size is within the margin. Agreement between methods doesn't show that they're right.", "quantities": [{"quantity": "the free-energy barrier at 25 °C, in kJ/mol, as the largest rise from the separate reactants, their complex or an intermediate", "methods_and_checks": ["Each cluster is a free molecule, whose name gives the bond that breaks after a dash, or as atoms 1 and 2 of its SMILES, and one step's rate isn't a film's etch rate. The functionals' values are def2-TZVPD single points by PySCF 2.15.1, in SMD water unless another continuum is named, on B3LYP-D4's structures, which a learned potential proposed, and with B3LYP-D4's vibrations. Any CCSD(T) is Psi4 1.11's DLPNO, with MP2's correction to the basis limit and ωB97M-V's solvation. The separate reactants are the cluster alone, and the etchant with its waters, each at 1 mol/L but for water, which is pure. Every method's barrier is along the path whose top is the lowest found by ωB97M-V, though it may start from a minimum beside that path, and every method's highest free energy is on that same path, which needn't be the lowest by the other methods. These calculations missed their check against measurements. ωB97M-V's barriers are 13 kJ/mol (17%) off on average for molecules in water, and order 49 of 53 clearly different pairs rightly, but its differences are about as far off as the measured ones are large. Against films' etch rates it's 27 kJ/mol (30%) off for Si, Ge and their compounds, and 44 (54%) too low for metals' oxides. It orders only 24 of 35 clear pairs of films rightly, and wrongly makes nitride faster than silica in dilute HF, and Ge slower than Si in H₂O₂.", "A metal starts with at most four neighbours here, fewer than it has in many solids, and so may react far more easily than its film. Its levels include its uptake of water, which is taken to be fast, so they aren't like for like with a nonmetal's. It can take up only the case's own few waters, which it shares with any second metal, so it may still have too few.", {"for": ["OH⁻", "H₃O⁺ (hydrolysis)"], "about": "Water's own path also runs in such a bath, so a barrier above water's doesn't mean that this etchant slows the step."}, {"for": ["HF with H₃O⁺", "HCl"], "about": "The etchant's parts start together, and the cost of bringing them together from a dilute bath is left out."}], "members": [{"member": "water", "note": "Hydrolysis. The cluster's form has NH₂(Al)(Al) and OH(Al) in place of the named form's NH(Al)(Al) and OH₂(Al), since none was found that is clearly lower by ωB97M-V.", "ωB97M-V": 53.4, "PBE0-D3(BJ)": 48.3, "r²SCAN-D4": 48.9, "LC-ωPBE-D3(BJ)": 55.7, "ωB97M-V in C-PCM": 50.0}, {"member": "OH⁻", "note": "Hydrolysis. The cluster's form has NH₂(Al)(Al) and OH(Al) in place of the named form's NH(Al)(Al) and OH₂(Al), since none was found that is clearly lower by ωB97M-V.", "ωB97M-V": 46.4, "PBE0-D3(BJ)": 49.0, "r²SCAN-D4": 43.1, "LC-ωPBE-D3(BJ)": 50.4, "ωB97M-V in C-PCM": 35.0}, {"member": "H₃O⁺ (hydrolysis)", "note": "Hydrolysis. The cluster's form has NH₂(Al)(Al) and OH(Al) in place of the named form's NH(Al)(Al) and OH₂(Al), since none was found that is clearly lower by ωB97M-V.", "ωB97M-V": 73.5, "PBE0-D3(BJ)": 65.9, "r²SCAN-D4": 66.2, "LC-ωPBE-D3(BJ)": 74.5, "ωB97M-V in C-PCM": 80.9}, {"member": "HF", "note": "Binding first. The cluster's form has NH₂(Al)(Al) and OH(Al) in place of the named form's NH(Al)(Al) and OH₂(Al), since none was found that is clearly lower by ωB97M-V.", "ωB97M-V": 57.5, "PBE0-D3(BJ)": 54.5, "r²SCAN-D4": 50.2, "LC-ωPBE-D3(BJ)": 61.1, "ωB97M-V in C-PCM": 59.9}, {"member": "F⁻", "note": "Binding first. The cluster's form has NH₂(Al)(Al) and OH(Al) in place of the named form's NH(Al)(Al) and OH₂(Al), since none was found that is clearly lower by ωB97M-V.", "ωB97M-V": 46.8, "PBE0-D3(BJ)": 41.3, "r²SCAN-D4": 44.0, "LC-ωPBE-D3(BJ)": 49.0, "ωB97M-V in C-PCM": 36.1}, {"member": "HF₂⁻", "note": "Binding first. The cluster's form has NH₂(Al)(Al) and OH(Al) in place of the named form's NH(Al)(Al) and OH₂(Al), since none was found that is clearly lower by ωB97M-V. Its record lists a doubt.", "ωB97M-V": 44.5, "PBE0-D3(BJ)": 37.6, "r²SCAN-D4": 39.3, "LC-ωPBE-D3(BJ)": 45.0, "ωB97M-V in C-PCM": 48.1}, {"member": "HF with H₃O⁺", "note": "Binding first. Its zero leaves out the coming together of HF and H₃O⁺ from a dilute bath, whose free energy is +21 kJ/mol by ωB97M-V at 1 mol/L, from three waters round each. The cluster's form has NH₂(Al)(Al) and OH(Al) in place of the named form's NH(Al)(Al) and OH₂(Al), since none was found that is clearly lower by ωB97M-V.", "ωB97M-V": 53.2, "PBE0-D3(BJ)": 60.8, "r²SCAN-D4": 53.4, "LC-ωPBE-D3(BJ)": 56.2, "ωB97M-V in C-PCM": 54.7}, {"member": "H₃PO₄", "note": "Binding first. The cluster's form has NH₂(Al)(Al) and OH(Al) in place of the named form's NH(Al)(Al) and OH₂(Al), since none was found that is clearly lower by ωB97M-V. Its record lists a doubt.", "ωB97M-V": 68.1, "PBE0-D3(BJ)": 61.7, "r²SCAN-D4": 60.5, "LC-ωPBE-D3(BJ)": 68.3, "ωB97M-V in C-PCM": 67.7}, {"member": "HCl", "note": "Binding first. Its zero leaves out the coming together of Cl⁻ and H₃O⁺ from a dilute bath, whose free energy is +22 kJ/mol by ωB97M-V at 1 mol/L, from three waters round each. The cluster's form has NH₂(Al)(Al) and OH(Al) in place of the named form's NH(Al)(Al) and OH₂(Al), since none was found that is clearly lower by ωB97M-V.", "ωB97M-V": 87.6, "PBE0-D3(BJ)": 84.4, "r²SCAN-D4": 84.2, "LC-ωPBE-D3(BJ)": 87.5, "ωB97M-V in C-PCM": 92.3}], "agreement": {"margin": 4.0, "all methods": {"on_each_member's_sign": {"agree": 9, "disagree": 0}, "on_each_pair's_order": {"agree": 27, "disagree": 3, "too_close_to_tell": 6}}, "PBE0-D3(BJ) against ωB97M-V": {"on_each_member's_sign": {"agree": 9, "disagree": 0}, "on_each_pair's_order": {"agree": 29, "disagree": 1, "too_close_to_tell": 6}, "mean_difference": -3.06, "mean_absolute_difference_as_percent_of_the_mean_size": 9.0, "mean_absolute_difference_in_changes_between_members_as_percent_of_their_mean_size": 32.7}, "r²SCAN-D4 against ωB97M-V": {"on_each_member's_sign": {"agree": 9, "disagree": 0}, "on_each_pair's_order": {"agree": 30, "disagree": 0, "too_close_to_tell": 6}, "mean_difference": -4.58, "mean_absolute_difference_as_percent_of_the_mean_size": 7.8, "mean_absolute_difference_in_changes_between_members_as_percent_of_their_mean_size": 18.1}, "LC-ωPBE-D3(BJ) against ωB97M-V": {"on_each_member's_sign": {"agree": 9, "disagree": 0}, "on_each_pair's_order": {"agree": 32, "disagree": 0, "too_close_to_tell": 4}, "mean_difference": 1.86, "mean_absolute_difference_as_percent_of_the_mean_size": 3.2, "mean_absolute_difference_in_changes_between_members_as_percent_of_their_mean_size": 10.9}, "ωB97M-V in C-PCM against ωB97M-V": {"on_each_member's_sign": {"agree": 9, "disagree": 0}, "on_each_pair's_order": {"agree": 31, "disagree": 0, "too_close_to_tell": 5}, "mean_difference": -0.7, "mean_absolute_difference_as_percent_of_the_mean_size": 8.6, "mean_absolute_difference_in_changes_between_members_as_percent_of_their_mean_size": 46.0}}}, {"quantity": "the path's highest free energy above the separate reactants at 25 °C, in kJ/mol", "methods_and_checks": ["Each cluster is a free molecule, whose name gives the bond that breaks after a dash, or as atoms 1 and 2 of its SMILES, and one step's rate isn't a film's etch rate. The functionals' values are def2-TZVPD single points by PySCF 2.15.1, in SMD water unless another continuum is named, on B3LYP-D4's structures, which a learned potential proposed, and with B3LYP-D4's vibrations. Any CCSD(T) is Psi4 1.11's DLPNO, with MP2's correction to the basis limit and ωB97M-V's solvation. The separate reactants are the cluster alone, and the etchant with its waters, each at 1 mol/L but for water, which is pure. Every method's barrier is along the path whose top is the lowest found by ωB97M-V, though it may start from a minimum beside that path, and every method's highest free energy is on that same path, which needn't be the lowest by the other methods. These calculations missed their check against measurements. ωB97M-V's barriers are 13 kJ/mol (17%) off on average for molecules in water, and order 49 of 53 clearly different pairs rightly, but its differences are about as far off as the measured ones are large. Against films' etch rates it's 27 kJ/mol (30%) off for Si, Ge and their compounds, and 44 (54%) too low for metals' oxides. It orders only 24 of 35 clear pairs of films rightly, and wrongly makes nitride faster than silica in dilute HF, and Ge slower than Si in H₂O₂.", "A metal starts with at most four neighbours here, fewer than it has in many solids, and so may react far more easily than its film. Its levels include its uptake of water, which is taken to be fast, so they aren't like for like with a nonmetal's. It can take up only the case's own few waters, which it shares with any second metal, so it may still have too few.", {"for": ["OH⁻", "H₃O⁺ (hydrolysis)"], "about": "Water's own path also runs in such a bath, so a barrier above water's doesn't mean that this etchant slows the step."}, {"for": ["HF with H₃O⁺", "HCl"], "about": "The etchant's parts start together, and the cost of bringing them together from a dilute bath is left out."}], "members": [{"member": "water", "ωB97M-V": 38.6, "PBE0-D3(BJ)": 34.3, "r²SCAN-D4": 27.7, "LC-ωPBE-D3(BJ)": 42.4, "ωB97M-V in C-PCM": 27.9}, {"member": "OH⁻", "ωB97M-V": -13.0, "PBE0-D3(BJ)": -8.6, "r²SCAN-D4": -16.1, "LC-ωPBE-D3(BJ)": -1.9, "ωB97M-V in C-PCM": -33.6}, {"member": "H₃O⁺ (hydrolysis)", "ωB97M-V": 30.9, "PBE0-D3(BJ)": 34.1, "r²SCAN-D4": 23.3, "LC-ωPBE-D3(BJ)": 38.5, "ωB97M-V in C-PCM": 24.7}, {"member": "HF", "ωB97M-V": 4.6, "PBE0-D3(BJ)": 15.6, "r²SCAN-D4": -0.5, "LC-ωPBE-D3(BJ)": 7.9, "ωB97M-V in C-PCM": 0.5}, {"member": "F⁻", "ωB97M-V": 15.2, "PBE0-D3(BJ)": 16.9, "r²SCAN-D4": 8.3, "LC-ωPBE-D3(BJ)": 28.2, "ωB97M-V in C-PCM": -2.6}, {"member": "HF₂⁻", "ωB97M-V": 24.6, "PBE0-D3(BJ)": 17.8, "r²SCAN-D4": 5.2, "LC-ωPBE-D3(BJ)": 29.2, "ωB97M-V in C-PCM": 17.3}, {"member": "HF with H₃O⁺", "ωB97M-V": -35.4, "PBE0-D3(BJ)": -14.9, "r²SCAN-D4": -31.4, "LC-ωPBE-D3(BJ)": -22.8, "ωB97M-V in C-PCM": -48.1}, {"member": "H₃PO₄", "ωB97M-V": -5.4, "PBE0-D3(BJ)": -6.3, "r²SCAN-D4": -19.4, "LC-ωPBE-D3(BJ)": -4.3, "ωB97M-V in C-PCM": -19.2}, {"member": "HCl", "ωB97M-V": 23.2, "PBE0-D3(BJ)": 31.0, "r²SCAN-D4": 22.7, "LC-ωPBE-D3(BJ)": 27.7, "ωB97M-V in C-PCM": 11.5}], "agreement": {"margin": 4.0, "all methods": {"on_each_member's_sign": {"agree": 6, "disagree": 0, "too_close_to_tell": 3}, "on_each_pair's_order": {"agree": 27, "disagree": 1, "too_close_to_tell": 8}}, "PBE0-D3(BJ) against ωB97M-V": {"on_each_member's_sign": {"agree": 9, "disagree": 0}, "on_each_pair's_order": {"agree": 28, "disagree": 0, "too_close_to_tell": 8}, "mean_difference": 4.07, "mean_absolute_difference_as_percent_of_the_mean_size": 31.7, "mean_absolute_difference_in_changes_between_members_as_percent_of_their_mean_size": 34.6}, "r²SCAN-D4 against ωB97M-V": {"on_each_member's_sign": {"agree": 8, "disagree": 0, "too_close_to_tell": 1}, "on_each_pair's_order": {"agree": 32, "disagree": 0, "too_close_to_tell": 4}, "mean_difference": -7.06, "mean_absolute_difference_as_percent_of_the_mean_size": 37.5, "mean_absolute_difference_in_changes_between_members_as_percent_of_their_mean_size": 30.1}, "LC-ωPBE-D3(BJ) against ωB97M-V": {"on_each_member's_sign": {"agree": 8, "disagree": 0, "too_close_to_tell": 1}, "on_each_pair's_order": {"agree": 31, "disagree": 0, "too_close_to_tell": 5}, "mean_difference": 6.84, "mean_absolute_difference_as_percent_of_the_mean_size": 32.3, "mean_absolute_difference_in_changes_between_members_as_percent_of_their_mean_size": 18.4}, "ωB97M-V in C-PCM against ωB97M-V": {"on_each_member's_sign": {"agree": 7, "disagree": 0, "too_close_to_tell": 2}, "on_each_pair's_order": {"agree": 33, "disagree": 0, "too_close_to_tell": 3}, "mean_difference": -11.7, "mean_absolute_difference_as_percent_of_the_mean_size": 55.0, "mean_absolute_difference_in_changes_between_members_as_percent_of_their_mean_size": 22.9}}}, {"quantity": "the free energy of the whole reaction with the neutral reagent, between separate molecules with no explicit water at 25 °C, in kJ/mol", "methods_and_checks": ["Each cluster is a free molecule, whose name gives the bond that breaks after a dash, or as atoms 1 and 2 of its SMILES, and one step's rate isn't a film's etch rate. The functionals' values are def2-TZVPD single points by PySCF 2.15.1, in SMD water unless another continuum is named, on B3LYP-D4's structures, which a learned potential proposed, and with B3LYP-D4's vibrations. Any CCSD(T) is Psi4 1.11's DLPNO, with MP2's correction to the basis limit and ωB97M-V's solvation. The separate reactants are the cluster alone, and the etchant with its waters, each at 1 mol/L but for water, which is pure.", "Against eight measured equilibria, ωB97M-V's net reactions are 28 kJ/mol (109%) too favourable for the four in which HF replaces a borate's OH, and 6 (47%) off on average for the rest.", {"for": ["HF"], "about": "Against the NBS tables (Wagman et al., J. Phys. Chem. Ref. Data 11, Suppl. 2, 1982), ωB97M-V in SMD hydrates a lone HF 14 kJ/mol (43%) too weakly, and a water 4 kJ/mol (16%) too strongly, which by itself makes the side with HF too high."}], "members": [{"member": "water", "note": "The form of [OH][Al]([OH])(<-[OH2])[NH][Al]([OH])(<-[OH2])[F] that is used has NH₂(Al)(Al) and OH(Al) in place of the named form's NH(Al)(Al) and OH₂(Al), since none was found that is clearly lower by ωB97M-V. The form of [NH2][Al]([OH])([OH])<-[OH2] that is used has NH₃(Al) and OH(Al) in place of the named form's NH₂(Al) and OH₂(Al), since none was found that is clearly lower by ωB97M-V.", "ωB97M-V": -32.5, "PBE0-D3(BJ)": -24.3, "r²SCAN-D4": -28.7, "LC-ωPBE-D3(BJ)": -27.3, "CCSD(T)": -35.3, "ωB97M-V in C-PCM": -25.4}, {"member": "HF", "note": "The form of [OH][Al]([OH])(<-[OH2])[NH][Al]([OH])(<-[OH2])[F] that is used has NH₂(Al)(Al) and OH(Al) in place of the named form's NH(Al)(Al) and OH₂(Al), since none was found that is clearly lower by ωB97M-V. The form of [NH2][Al]([OH])([OH])<-[OH2] that is used has NH₃(Al) and OH(Al) in place of the named form's NH₂(Al) and OH₂(Al), since none was found that is clearly lower by ωB97M-V.", "ωB97M-V": -88.9, "PBE0-D3(BJ)": -80.3, "r²SCAN-D4": -86.9, "LC-ωPBE-D3(BJ)": -84.1, "CCSD(T)": -93.5, "ωB97M-V in C-PCM": -79.8}, {"member": "H₃PO₄", "note": "The form of [OH][Al]([OH])(<-[OH2])[NH][Al]([OH])(<-[OH2])[F] that is used has NH₂(Al)(Al) and OH(Al) in place of the named form's NH(Al)(Al) and OH₂(Al), since none was found that is clearly lower by ωB97M-V. The form of [NH2][Al]([OH])([OH])<-[OH2] that is used has NH₃(Al) and OH(Al) in place of the named form's NH₂(Al) and OH₂(Al), since none was found that is clearly lower by ωB97M-V.", "ωB97M-V": -69.2, "PBE0-D3(BJ)": -64.6, "r²SCAN-D4": -67.4, "LC-ωPBE-D3(BJ)": -67.0, "CCSD(T)": -74.2, "ωB97M-V in C-PCM": -67.7}, {"member": "HCl", "note": "The form of [OH][Al]([OH])(<-[OH2])[NH][Al]([OH])(<-[OH2])[F] that is used has NH₂(Al)(Al) and OH(Al) in place of the named form's NH(Al)(Al) and OH₂(Al), since none was found that is clearly lower by ωB97M-V. The form of [NH2][Al]([OH])([OH])<-[OH2] that is used has NH₃(Al) and OH(Al) in place of the named form's NH₂(Al) and OH₂(Al), since none was found that is clearly lower by ωB97M-V.", "ωB97M-V": -68.1, "PBE0-D3(BJ)": -64.2, "r²SCAN-D4": -64.5, "LC-ωPBE-D3(BJ)": -64.7, "CCSD(T)": -71.9, "ωB97M-V in C-PCM": -57.5}], "agreement": {"margin": 4.0, "all methods": {"on_each_member's_sign": {"agree": 4, "disagree": 0}, "on_each_pair's_order": {"agree": 5, "disagree": 0, "too_close_to_tell": 1}}, "PBE0-D3(BJ) against ωB97M-V": {"on_each_member's_sign": {"agree": 4, "disagree": 0}, "on_each_pair's_order": {"agree": 5, "disagree": 0, "too_close_to_tell": 1}, "mean_difference": 6.33, "mean_absolute_difference_as_percent_of_the_mean_size": 9.8, "mean_absolute_difference_in_changes_between_members_as_percent_of_their_mean_size": 10.4}, "r²SCAN-D4 against ωB97M-V": {"on_each_member's_sign": {"agree": 4, "disagree": 0}, "on_each_pair's_order": {"agree": 5, "disagree": 0, "too_close_to_tell": 1}, "mean_difference": 2.8, "mean_absolute_difference_as_percent_of_the_mean_size": 4.3, "mean_absolute_difference_in_changes_between_members_as_percent_of_their_mean_size": 4.5}, "LC-ωPBE-D3(BJ) against ωB97M-V": {"on_each_member's_sign": {"agree": 4, "disagree": 0}, "on_each_pair's_order": {"agree": 5, "disagree": 0, "too_close_to_tell": 1}, "mean_difference": 3.9, "mean_absolute_difference_as_percent_of_the_mean_size": 6.0, "mean_absolute_difference_in_changes_between_members_as_percent_of_their_mean_size": 6.1}, "CCSD(T) against ωB97M-V": {"on_each_member's_sign": {"agree": 4, "disagree": 0}, "on_each_pair's_order": {"agree": 5, "disagree": 0, "too_close_to_tell": 1}, "mean_difference": -4.05, "mean_absolute_difference_as_percent_of_the_mean_size": 6.3, "mean_absolute_difference_in_changes_between_members_as_percent_of_their_mean_size": 4.3}, "ωB97M-V in C-PCM against ωB97M-V": {"on_each_member's_sign": {"agree": 4, "disagree": 0}, "on_each_pair's_order": {"agree": 5, "disagree": 0, "too_close_to_tell": 1}, "mean_difference": 7.08, "mean_absolute_difference_as_percent_of_the_mean_size": 10.9, "mean_absolute_difference_in_changes_between_members_as_percent_of_their_mean_size": 17.2}}}]}